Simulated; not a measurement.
{"formula": "YRh3C", "space_group": "Pm-3m", "property": "electric field gradients and quadrupole couplings", "method": {"name": "r²SCAN", "program": "dft", "known_error": "In our tests on 74 crystals, 83 quadrupole couplings of various elements lay typically 10% from the measured ones, and within 25% four times in five, though small ones can be far off."}, "notes": ["Vzz at other sites: Y 0 by symmetry, C 0 by symmetry."], "caution": "Some of these results are doubtful; see the notes after them.", "values": {"sites": null}, "structure": {"cell": {"a": 4.151}, "sites": [["Y", "1a", 0, 0, 0], ["Rh", "3c", 0, 0.5, 0.5], ["C", "1b", 0.5, 0.5, 0.5]], "relaxed_in": "r²SCAN", "starting_structure": "a calculated one from the Materials Project"}, "ground_state": {"method": "r²SCAN", "program": "dft", "energy_above_hull_meV_per_atom": 8, "magnetic_order": "none"}, "notes_on_the_results": {"notes": ["The gradients are for atoms at rest. Vzz is the tensor's principal value of largest size, in 10²¹ V/m², and η its asymmetry. None is given as a value, since a gradient at Rh didn't settle.", "The gradient at Rh didn't settle, since its Vzz of about +0.55 changes by 0.15 on a coarser mesh of k-points.", "At another element's site that isn't called unsure, a coarser mesh of k-points may change the gradient by up to a quarter, or by 0.04 × 10²¹ V/m² where it is small."]}, "run_times": {"this_property": ["r²SCAN single point with electric field gradients, 2 runs (5 atoms): 4 s (2,916 k-points) and 6 s (5,488 k-points) on 4 vCPUs (AMD EPYC)."]}}